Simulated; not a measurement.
{"formula": "C5H4ClNO2", "space_group": "P2_1/c", "property": "refractive index and optical absorption", "method": {"name": "r²SCAN+rVV10 by independent particles, moved to HSE06's gap, without excitons, local fields, phonons or spin–orbit coupling", "program": "dft", "known_error": "In our tests on three crystals of molecules or rare-gas atoms the refractive index was 6 to 9% too high, partly because their relaxed cells are denser than the measured ones."}, "notes": ["Local fields, which are strong in a molecule or a molecular ion, would lower the index most along its bonds, and can halve the birefringence, though they hardly changed a carbonate's.", "The onsets rest on HSE06's gap, which is too narrow in such crystals, and leave out excitons, which lower a real edge and so take back much of that error, or reverse it. In our two tests, that gap lay 0.3 and 0.4 eV above the measured edge of absorption.", "The remaining notes are on the crystal's structure and ground state.", "In a crystal of molecules, the gap in r²SCAN+rVV10 was typically 35 to 45% narrower than by G₀W₀ in our tests."], "values": {"refractive_index_at_long_wavelengths": 1.81, "electronic_permittivity": 3.26, "refractive_index_at_589_nm": 1.87, "refractive_index_at_589_nm_by_polarisation": {"along a": 1.77, "along b": 1.88, "perpendicular to the ab plane": 1.97}, "birefringence_at_long_wavelengths": 0.175, "birefringence_at_589_nm": 0.202, "abbe_number": 14, "onset_of_direct_absorption_at_1_per_μm_eV": 3.62, "onset_above_band_gap_eV": 0.59, "onset_of_direct_absorption_at_10_per_μm_eV": 3.71, "direct_absorption_at_589_nm_per_μm": 0, "efficiency_of_an_ideal_solar_cell_0.5_μm_thick_by_direct_absorption_percent": 0.7}, "structure": {"cell": {"a": 4.191, "b": 10.288, "c": 13.6, "beta": 107.64}, "sites": [["C", "4e", -0.0082, 0.0471, 0.2482], ["C", "4e", 0.0223, 0.525, 0.1503], ["C", "4e", 0.1875, 0.1446, 0.2291], ["C", "4e", 0.3579, 0.2037, 0.4053], ["C", "4e", 0.3757, 0.2278, 0.3077], ["H", "4e", 0.1505, 0.0163, 0.8127], ["H", "4e", 0.1723, 0.0896, 0.5007], ["H", "4e", 0.2033, 0.16, 0.1519], ["H", "4e", 0.4528, 0.1352, 0.7227], ["O", "4e", 0.1978, 0.0619, 0.6243], ["O", "4e", 0.43, 0.676, 0.7089], ["N", "4e", 0.1704, 0.1055, 0.4244], ["Cl", "4e", 0.4279, 0.704, 0.491]], "relaxed_in": "r²SCAN+rVV10", "starting_structure": "a measured one from the Crystallography Open Database"}, "ground_state": {"method": "r²SCAN+rVV10", "program": "dft", "energy_above_hull_meV_per_atom": 276, "magnetic_order": "none"}, "notes_on_the_results": {"notes": ["Every transition is moved up by 0.81 eV, which makes the least direct gap 3.62 eV, as in HSE06. The band gap in HSE06 is 3.03 eV, and without phonons nothing is absorbed between the two.", "The transition across r²SCAN+rVV10's least direct gap, at Γ, is weak: its Kane energy 2|p|²/m is 0.52 eV, as a mean over polarisations. That is summed over the 3 transitions within about 0.03 eV of the lowest. The first transition at that point whose mean Kane energy is 1 eV or more lies 0.15 eV higher. But absorption is strong just above that gap, so the transition across the least direct gap doesn't describe the edge.", "Some polarisation reaches 1 per μm at 3.62 eV, and at 3.71 eV all of them do, a spread of 0.09 eV. The first polarisation lies at 48° from c and the last at 30° from a, 89° apart.", "Up to 11 eV, the mean ε₂, smoothed by 0.1 eV, has peaks of 5.3 at 4.0 eV, 3.7 at 5.7 eV and 2.1 at 7.7 eV.", "Sunlight (AM1.5G) offers 1.7 mA/cm² above the band gap of 3.03 eV, of which a film 500 nm thick on a mirror, with no reflection at its front, absorbs 0.3 by direct transitions. With only the radiative loss of a perfect absorber with that gap, a film's efficiency would be 0.7%. With so indirect a gap a real film also absorbs with a phonon's help, as silicon does, and could be far more efficient.", "The remaining notes are on the crystal's structure and ground state.", "Its volume ends 6% smaller than in the measured structure from which it began. The calculation leaves out thermal and zero-point expansion."]}, "run_times": {"this_property": ["HSE06 single point with band energies (52 atoms, 24 k-points, bands at 5 k-points): 42 s on 32 vCPUs (Intel Xeon).", "r²SCAN+rVV10 single point with independent-particle optics (52 atoms, 32 k-points, 228 bands, k·p interpolation between the k-points): 60 s on 16 vCPUs (AMD EPYC).", "r²SCAN+rVV10 single point with independent-particle optics (52 atoms, 32 k-points, 1 k-point for the optics, 75 empty bands): 26 s on 16 vCPUs (Intel Xeon).", "Together these used 45 vCPU-minutes."]}}